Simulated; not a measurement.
{"formula": "C12H8CoCuN8O4", "space_group": "C2/c", "property": "relaxed structure and formation energy", "method": {"name": "r²SCAN+rVV10", "program": "dft", "known_error": "On molecular and organic crystals with hydrogen in our tests, none with a Hubbard U, it put 14 formation energies 0.1 eV per atom below their measured enthalpies, and made volumes 5% too small, on average. Its competing phases and elements may have used any of our builds. Put on one zero, their energies agreed within 0.13 meV per atom in nine of ten, but about one magnetic run in fifty ended in another state."}, "notes": ["The hull is built from a list of measured and predicted phases of these elements, in the same method. Most of those were relaxed by a learned potential and then loosely by DFT, which in a few left the potential's cell as it was.", "In our tests the cohesive energies of 22 transition metals missed by 0.4 eV per atom on average, and a compound carries its elements' errors in proportion.", "The formation energy leaves out zero-point energy, which matters with so much hydrogen.", "An organic compound can lie far above the hull and still keep, since its bonds change only over high barriers.", "The groups are judged by their atoms' distances, and leave out bonds to metals.", "A label such as C1 counts that element's sites, in the structure's order.", "Our list of phases has no other structure of this formula, so none was compared.", "r²SCAN makes azides too stable beside N₂. In our tests without dispersion, 11 metal azides all came out below their measured formation enthalpies (Gray and Waddington, 1956, Proc. R. Soc. Lond. A 235, 106), by 0.5 to 1.1 eV for each N₃ group. So an azide can seem stable though the real one would release energy by giving off N₂.", "r²SCAN binds monovalent Cu in oxides too weakly against divalent Cu and the metal, by about 0.1 eV for each Cu atom in our test against measurement. So it makes Cu₂O unstable against CuO and Cu, though the real one is stable.", "Without a U, the gap in r²SCAN+rVV10 of a compound with moments on an open d shell can be several times too narrow.", "r²SCAN+rVV10 can choose the wrong magnetic order, or give one to a crystal that really has none."], "caution": "Some of these results are doubtful; see the notes after them.", "structure": {"cell": {"a": 12.612, "b": 13.491, "c": 10.358, "beta": 105.87}, "sites": [["Cu", "4a", 0, 0, 0], ["Co", "4e", 0, 0.145, 0.25], ["C", "8f", 0.1337, 0.3419, 0.3055], ["C", "8f", 0.1383, 0.0429, 0.8176], ["C", "8f", 0.1928, 0.2267, 0.1766], ["C", "8f", 0.2114, 0.4103, 0.2904], ["C", "8f", 0.2194, 0.1149, 0.7886], ["C", "8f", 0.2272, 0.2096, 0.8428], ["O", "8f", 0.1045, 0.0639, 0.9187], ["O", "8f", 0.1112, 0.0303, 0.2409], ["N", "8f", 0.0289, 0.2745, 0.5851], ["N", "8f", 0.0374, 0.2054, 0.5245], ["N", "8f", 0.0468, 0.134, 0.4577], ["N", "8f", 0.1222, 0.2521, 0.2471], ["H", "8f", 0.0775, 0.3592, 0.3649], ["H", "8f", 0.171, 0.2334, 0.8989], ["H", "8f", 0.1827, 0.1533, 0.1329], ["H", "8f", 0.217, 0.4824, 0.3376]], "relaxed_in": "r²SCAN+rVV10", "before_relaxation": {"source": "a measured one from the Crystallography Open Database", "space_group": "C2/c", "cell": {"a": 12.969, "b": 13.361, "c": 10.446, "beta": 104.39}, "sites": [["Cu", "4a", 0, 0, 0], ["Co", "4e", 0, 0.148, 0.25], ["C", "8f", 0.1354, 0.3471, 0.3022], ["C", "8f", 0.1372, 0.0404, 0.8169], ["C", "8f", 0.1923, 0.2306, 0.1769], ["C", "8f", 0.2128, 0.4135, 0.2889], ["C", "8f", 0.2197, 0.1123, 0.7889], ["C", "8f", 0.2286, 0.2073, 0.8417], ["O", "8f", 0.105, 0.0614, 0.9179], ["O", "8f", 0.1083, 0.0306, 0.2384], ["N", "8f", 0.0305, 0.2772, 0.5871], ["N", "8f", 0.0368, 0.2085, 0.5251], ["N", "8f", 0.0429, 0.1359, 0.457], ["N", "8f", 0.1225, 0.2564, 0.2458], ["H", "8f", 0.0893, 0.3661, 0.3532], ["H", "8f", 0.1813, 0.2291, 0.8897], ["H", "8f", 0.187, 0.1671, 0.1394], ["H", "8f", 0.2195, 0.475, 0.3317]]}}, "values": {"formation_energy_eV_per_atom": -0.118, "energy_above_hull_meV_per_atom": 301, "cohesive_energy_eV_per_atom": 5.12, "band_gap_eV": 0.98, "gap_is_direct": false, "least_direct_gap_eV": 1.0, "density_g_per_cm3": 1.77, "volume_Å3_per_atom": 12.46, "magnetic_order": "ferromagnetic", "kind_of_order_is_decided_in_this_method": false, "net_moment_μB_per_formula_unit": 4.0, "covalent_groups_of_non_metals_per_formula_unit": {"C6H4NO2": 2, "N3": 2}, "dimensions_of_bonding": 3, "is_polar": false, "nearest_neighbours_Å": {"C–H": 1.08, "N–N": 1.15, "C–O": 1.26, "C–N": 1.34, "C–C": 1.38, "Cu–O": 1.95, "Co–N": 2.08}, "neighbours": {"Cu": "4 O (2 at 1.95 and 2 at 2.54 Å) and 2 N at 1.99 Å", "Co": "4 N (2 at 2.08 and 2 at 2.12 Å) and 2 O at 2.11 Å [CoN₄O₂ octahedron, angles 85 to 94°]", "C1 and C3": "1 H at 1.08 Å, 1 N at 1.34 Å and 1 C at 1.38 to 1.39 Å (N–C–C 123°)", "C2": "2 O at 1.26 Å (127° apart) and 1 C at 1.50 Å", "C4 and C6": "1 H at 1.08 Å and 2 C at 1.38 to 1.39 Å (C–C–C 119°)", "C5": "3 C (2 at 1.39 and 1 at 1.50 Å)", "O1": "1 C at 1.26 Å and 1 Cu at 1.95 Å (C–O–Cu 133°)", "O2": "1 C at 1.26 Å, 1 Co at 2.11 Å (C–O–Co 128°) and 1 Cu at 2.54 Å", "N1": "1 N at 1.15 Å", "N2": "2 N at 1.15 and 1.21 Å (178° apart)", "N3": "1 N at 1.21 Å, 1 Cu at 1.99 Å and 1 Co at 2.08 Å", "N4": "2 C at 1.34 Å (118° apart) and 1 Co at 2.12 Å", "H1, H2, H3 and H4": "1 C at 1.08 Å"}, "shortest_distances_of_other_pairs_Å": {"Cu–Co": 3.25}, "lowest_mixture_of_other_formulas": [{"formula": "NH4CH2O2N", "space_group": "Ibam", "share_of_atoms": 0.431, "formation_energy_eV_per_atom": -0.731, "structure_is_from": "the Materials Project"}, {"formula": "C", "share_of_atoms": 0.314}, {"formula": "N2", "space_group": "P4_2/mnm", "share_of_atoms": 0.157, "formation_energy_eV_per_atom": -0.047, "structure_is_from": "the Materials Project"}, {"formula": "Co3O4", "space_group": "Fd-3m", "share_of_atoms": 0.069, "formation_energy_eV_per_atom": -1.409, "structure_is_from": "the Materials Project"}, {"formula": "Cu", "share_of_atoms": 0.029}], "energy_above_that_mixture_meV_per_atom": 301}, "measured": ["Measured at an unlisted temperature: a = 12.969 Å, b = 13.361 Å, c = 10.446 Å and β = 104.39° (Inorganic Chemistry, 2010; COD 4317285). The relaxed volume is 3.3% smaller. In the measured cell, the relaxed fractional coordinates put every atom but H within 0.09 Å of its measured place, and every H within 0.24 Å. A measured place of H is often rough, above all where it was found with X-rays, which hardly see H and put it too near the atom that it is bonded to."], "notes_on_the_results": {"notes": ["DFT reaches this structure both by itself and after a learned potential has taken the relaxation's first steps. No distortion of lower symmetry was looked for, except any that an order of spins or orbitals brings, so the crystal may be unstable against one.", "Another state ties with parallel spins, which are shown by convention.", "Through its 4 O and 2 N, Cu shares edges with 2 Co. Through its 2 O and 4 N, Co shares edges with 2 Cu. That count leaves out C.", "The formation energy is relative to fcc Cu, ferromagnetic fcc Co (lower in r²SCAN+rVV10 than its usual form), graphite, O₂ molecules, N₂ molecules and H₂ molecules.", "The magnetic order is undecided, since the lowest states are too close to rank with confidence.", "The band gap is indirect, from the zone-boundary point k = (0.5, 0.5, −0.5) to Γ. Both edges of the gap belong to the minority spin. The least direct gap within one spin lies at the zone-boundary point k = (0.5, 0.5, 0). Here k is in the reciprocal axes of the conventional cell."]}, "run_times": {"relaxation_and_ground_state": ["The learned potential PET-OMat, first guess at the structure, which DFT may not use (68 atoms): 40 s on 4 vCPUs (AMD EPYC).", "r²SCAN+rVV10 single point, 28 runs: from 11 s (68 atoms, 18 k-points, light settings) to 4.7 min (136 atoms, 24 k-points, spin-polarised) on 16 vCPUs (AMD EPYC), summing to 30 min.", "r²SCAN+rVV10 relaxation, 7 runs: from 21 s (68 atoms, 12 k-points, spin-polarised, 2 steps) to 3.9 min (136 atoms, 12 k-points, spin-polarised, 6 steps) on 16 vCPUs (AMD EPYC), summing to 11 min.", "r²SCAN+rVV10 single point with band energies, 2 runs (68 atoms, 45 k-points, spin-polarised): 62 s (bands at 20 k-points) and 91 s (bands at 50 k-points) on 16 vCPUs (AMD EPYC).", "Together these used 12 vCPU-hours."]}}